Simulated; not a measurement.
{"formula": "TiNiCu", "space_group": "Pnma", "property": "relaxed structure and formation energy", "method": {"name": "r²SCAN", "program": "dft", "known_error": "On alloys and other crystals with few anions or none in our tests, it missed measured formation enthalpies by 0.05 eV per atom and volumes by 1.5% on average. Its competing phases and elements may have used any of our builds. Put on one zero, their energies agreed within 0.13 meV per atom in nine of ten, but about one magnetic run in fifty ended in another state."}, "notes": ["A learned potential took the relaxation's first steps, and DFT finished it. No distortion of lower symmetry was looked for, except any that an order of spins or orbitals brings, so the crystal may be unstable against one.", "The hull is built from a list of measured and predicted phases of these elements, in the same method. Most of those were relaxed by a learned potential and then loosely by DFT, which in a few left the potential's cell as it was.", "In our tests the cohesive energies of 22 transition metals missed by 0.4 eV per atom on average, and a compound carries its elements' errors in proportion.", "The states at the Fermi level are averaged over about 0.1 eV.", "The formation energy is relative to ω-Ti (lower in r²SCAN than its usual form), ferromagnetic fcc Ni and fcc Cu."], "structure": {"cell": {"a": 6.22, "b": 3.102, "c": 7.847}, "sites": [["Ti", "4c", 0.1216, 0.25, 0.241], ["Ni", "4c", 0.1301, 0.25, 0.909], ["Cu", "4c", 0.1233, 0.25, 0.5756]], "relaxed_in": "r²SCAN", "before_relaxation": {"source": "a calculated one from the Open Quantum Materials Database", "space_group": "Pnma", "cell": {"a": 6.267, "b": 3.116, "c": 7.865}, "sites": [["Ti", "4c", 0.1215, 0.25, 0.2406], ["Ni", "4c", 0.1301, 0.25, 0.9082], ["Cu", "4c", 0.1231, 0.25, 0.5765]]}}, "values": {"formation_energy_eV_per_atom": -0.31, "energy_above_hull_meV_per_atom": 0, "cohesive_energy_eV_per_atom": 4.72, "band_gap_eV": 0.0, "states_at_fermi_level_per_eV_per_atom": 0.4, "unenhanced_sommerfeld_coefficient_mJ_per_K2_per_mol_of_atoms": 0.94, "density_g_per_cm3": 7.46, "volume_Å3_per_atom": 12.62, "magnetic_order": "none", "dimensions_of_bonding": 3, "is_polar": false, "nearest_neighbours_Å": {"Cu–Cu": 2.48, "Ti–Ni": 2.5}, "neighbours": {"Ti": "5 Ni (2 at 2.50, 2 at 2.56 and 1 at 2.61 Å), 5 Cu (2 at 2.57, 2 at 2.61 and 1 at 2.63 Å) and 4 Ti (2 at 3.10 and 2 at 3.11 Å)", "Ni": "5 Ti (2 at 2.50, 2 at 2.56 and 1 at 2.61 Å), 3 Cu (2 at 2.54 and 1 at 2.62 Å) and 2 Ni at 2.66 Å", "Cu": "2 Cu at 2.48 Å, 3 Ni (2 at 2.54 and 1 at 2.62 Å) and 5 Ti (2 at 2.57, 2 at 2.61 and 1 at 2.63 Å)"}, "lowest_mixture_of_other_formulas": [{"formula": "TiCu2", "space_group": "Cmcm", "share_of_atoms": 0.5, "formation_energy_eV_per_atom": -0.129, "structure_is_from": "the Materials Project"}, {"formula": "TiNi3", "space_group": "P6_3/mmc", "share_of_atoms": 0.333, "formation_energy_eV_per_atom": -0.465, "structure_is_from": "the Materials Project"}, {"formula": "TiNi", "space_group": "Cmcm", "share_of_atoms": 0.167, "formation_energy_eV_per_atom": -0.4, "structure_is_from": "the Materials Project"}], "energy_above_that_mixture_meV_per_atom": -23}, "notes_on_the_results": {"notes": ["Another structure of this formula, one from the Materials Project in space group I4mm, is level with the crystal, and has nearly the same volume.", "No lower state came from starting with parallel spins."]}, "run_times": {"relaxation_and_ground_state": ["The learned potential PET-OMat, first guess at the structure, which DFT may not use (12 atoms): 9 s on 4 vCPUs (AMD EPYC).", "r²SCAN single point, 5 runs (12 atoms): from 12 s (192 k-points, light settings) to 29 s (600 k-points) on 4 vCPUs, summing to 1.7 min.", "r²SCAN relaxation, 2 runs (12 atoms): 10 s (240 k-points, 6 steps) and 16 s (600 k-points, 4 steps) on 16 vCPUs (AMD EPYC).", "r²SCAN single point with band energies (12 atoms, 300 k-points, bands at 260 k-points): 13 s on 16 vCPUs (AMD EPYC).", "Together these used 18 vCPU-minutes."]}}